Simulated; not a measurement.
{"formula": "Hf4CuGa3", "space_group": "Pmm2", "property": "Bader charges", "method": {"name": "r²SCAN, with Bader's analysis of the density", "program": "our DFT code", "known_error": "In our tests on over 100 crystals, our DFT code's and VASP's mean charges of an element differed by 0.01 e in the median, and by about 0.3 e at most, in perchlorates, where our DFT code's match a calculation with all the electrons."}, "notes": ["Sites are numbered by element in the order of the structure's list, and are given only where an element's atoms differ by 0.05 e or more.", "A Bader charge is not an oxidation state: in a salt it's usually smaller, and in an alloy it also counts how the atoms share the space.", "Our own script averages the atoms' charges, and gives any maximum of the density on a bond between two like atoms of a non-metal or metalloid to those atoms.", "Electrons between the atoms, as in an electride, count as an atom's unless the density has a maximum there.", "The values leave out spin–orbit coupling."], "structure": {"cell": {"a": 3.807, "b": 3.782, "c": 10.09}, "sites": [["Hf", "1a", 0, 0, 0], ["Hf", "1b", 0, 0.5, 0.2957], ["Hf", "1c", 0.5, 0, 0.5043], ["Hf", "1d", 0.5, 0.5, 0.7925], ["Cu", "1a", 0, 0, 0.7281], ["Ga", "1b", 0, 0.5, 0.5721], ["Ga", "1c", 0.5, 0, 0.2286], ["Ga", "1d", 0.5, 0.5, 0.0684]], "relaxed_in": "r²SCAN", "starting_structure": "a calculated one from the Alexandria database"}, "values": {"mean_charges_e": {"Hf": 1.39, "Cu": -1.44, "Ga": -1.37}, "charges_of_unlike_sites_e": {"Hf1": 1.38, "Hf2": 1.35, "Hf3": 1.38, "Hf4": 1.46}, "mean_basin_volumes_Å3": {"Hf": 16.0, "Cu": 19.2, "Ga": 20.7}}, "ground_state": {"method": "r²SCAN", "program": "our DFT code", "energy_above_hull_meV_per_atom": 47, "magnetic_order": "none"}, "run_times": {"this_property": ["Our DFT code, r²SCAN single point with Bader charges (8 atoms, 616 k-points): 73 s on 4 vCPUs (AMD EPYC)."]}}